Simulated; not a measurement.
{"conductor": "Os2Al3 (Os2Al3 type)", "space_group": "I4/mmm (139)", "shape": "a free-standing (001) film with both faces ending in Al that, as cut, lies 1.26 Å above the next layer, of Os", "atoms_in_the_bare_cut's_repeat": "Al12Os8", "nominal_thickness_nm_at_r²SCAN's_lattice": 2.83, "series": ["The (001) films of Os2Al3 (Os2Al3 type) with both faces ending in Al that, as cut, lies 1.26 Å above the next layer, of Os", "Conductors' bare films of about 3 nm in thickness"], "about": "The ballistic conductance counts the channels that are open along the current, with the atoms at rest. It's the most that this perfect periodic structure could pass, with ideal contacts, and isn't a resistivity: a real line conducts far less once it's longer than a mean free path, and roughness can scatter its surface's states most.", "method": "Plane-wave PAW DFT in VASP, in r²SCAN, PBEsol, RPBE and PBEsol+SOC, at 450 eV, with the datasets Al and Os, about 15 Å of vacuum and no dipole correction. The structure is r²SCAN's, and in PBEsol and RPBE it's scaled evenly to that method's own bulk volume, without being relaxed again. PBEsol+SOC adds spin–orbit coupling to PBEsol's converged potential, without further self-consistency. The self-consistent run, which gives the work function, has a Gaussian smearing of 0.06 eV, and k-points that span 60 Å or more. In its fixed potential we took the bands and their slopes at 354 k-points in r²SCAN, on a mesh that is 2 times as fine near the Fermi level. Our own script then continued each level linearly across its cell of that mesh, found the chemical potential at 300 K, and averaged the number of open channels over the electrons' energies. The bulk's values are calculated likewise, along the same direction. The nominal thickness is that of a layer that holds the conductor's atoms at the bulk's mean volume for an atom. The excess energy is at 0 K, over as much of the bulk crystal as its atoms make. 1 fΩ m² is 10⁻¹⁵ Ω m², and one quantum is 77.5 µS.", "structure_found_by": "It's a flat cut through the crystal. It keeps r²SCAN's bulk lattice along its plane, in the shortest repeat. PBEsol relaxed all its atoms, both as cut and from a shaken start with no symmetry. The shaken one ended no lower, to within 7 meV, so r²SCAN then relaxed the other. Longer repeats and other packings weren't searched, so it needn't be the lowest form, and a real film might reconstruct or break up. r²SCAN's relaxation has 0.1 eV of smearing, and k-points that span 40 Å or more. With those it also tried a start with parallel moments and one with mixed signs. No moment of 0.1 μB stayed that lowers the cell by 3 meV, so the final runs start with no spin.", "tests": "Our sums gave free electrons' exact conductance within 1% in one, two and three dimensions, but they can miscount at a node or a small gap, usually upwards, unless the mesh there is very fine. Several metals' bulk conductances are within about 1% of those that a second code, our DFT code, gave by another method, and CoSi's and CuAl2's within 3%. A finer mesh moved most tested bulks' by at most about 1%. In seven films, of Cu, Ru, Mo, NiAl, MoP, CoSi and NbAs, a cutoff of 600 eV, 5 Å more vacuum, denser k-points or a finer mesh for the bands moved r²SCAN's conductance by at most 1.1%, its excess energy by 0.4% and its work function by 0.03 eV (0.7%). ", "lab_check": "The conductance hasn't been checked against measurements. The work functions missed our check, on 24 clean faces of ten elements, in films of 1.5 nm or more, against Derry, Kern and Worth's recommended values (as arXiv:1902.07811 quotes them). On average r²SCAN's were 0.28 eV (5.9%) off, PBEsol's 0.20 eV (4.2%) and RPBE's 0.41 eV (8.7%), mostly too low, where our mark was 5%. Their changes between faces were 38 to 43% off, against a mark of 35%, though about 89% had the right sign.", "results": {"r²SCAN": {"ballistic_conductance_along": {"[010]": {"in_quanta_of_2e2_over_h_per_nm_of_width": 19.0, "per_area_of_the_cross_section_per_fOhm_m2": 0.52, "the_bulk's_per_fOhm_m2": 0.534, "over_the_bulk's": 0.974, "quanta_with_the_chemical_potential_shifted_by_eV": {"-0.2": 25.5, "-0.1": 21.5, "+0.1": 17.2, "+0.2": 15.7}, "conductivity_over_the_bulk's_if_all_states_had_one_lifetime": 1.01}, "[110]": {"in_quanta_of_2e2_over_h_per_nm_of_width": 19.2, "per_area_of_the_cross_section_per_fOhm_m2": 0.526, "the_bulk's_per_fOhm_m2": 0.558, "over_the_bulk's": 0.943, "quanta_with_the_chemical_potential_shifted_by_eV": {"-0.2": 26.1, "-0.1": 21.9, "+0.1": 17.2, "+0.2": 15.6}, "conductivity_over_the_bulk's_if_all_states_had_one_lifetime": 1.01}}, "density_of_states_at_the_chemical_potential_per_eV_and_atom_of_the_conductor": 0.262, "the_bulk's_density_of_states": 0.296, "work_function_eV": 3.23, "excess_energy_eV_per_atom": 0.094, "excess_energy_per_nominal_surface_J_m2": 1.57}, "PBEsol": {"lengths_scaled_by": 0.9995, "ballistic_conductance_along": {"[010]": {"in_quanta_of_2e2_over_h_per_nm_of_width": 19.7, "per_area_of_the_cross_section_per_fOhm_m2": 0.539, "the_bulk's_per_fOhm_m2": 0.558, "over_the_bulk's": 0.966, "quanta_with_the_chemical_potential_shifted_by_eV": {"-0.2": 27.9, "-0.1": 22.7, "+0.1": 17.5, "+0.2": 15.6}, "conductivity_over_the_bulk's_if_all_states_had_one_lifetime": 1.01}, "[110]": {"in_quanta_of_2e2_over_h_per_nm_of_width": 20.0, "per_area_of_the_cross_section_per_fOhm_m2": 0.546, "the_bulk's_per_fOhm_m2": 0.579, "over_the_bulk's": 0.943, "quanta_with_the_chemical_potential_shifted_by_eV": {"-0.2": 28.8, "-0.1": 23.2, "+0.1": 17.6, "+0.2": 15.5}, "conductivity_over_the_bulk's_if_all_states_had_one_lifetime": 1.01}}, "density_of_states_at_the_chemical_potential_per_eV_and_atom_of_the_conductor": 0.292, "the_bulk's_density_of_states": 0.339, "work_function_eV": 3.29, "excess_energy_eV_per_atom": 0.099, "excess_energy_per_nominal_surface_J_m2": 1.64}, "RPBE": {"lengths_scaled_by": 1.0121, "ballistic_conductance_along": {"[010]": {"in_quanta_of_2e2_over_h_per_nm_of_width": 19.2, "per_area_of_the_cross_section_per_fOhm_m2": 0.518, "the_bulk's_per_fOhm_m2": 0.537, "over_the_bulk's": 0.965, "quanta_with_the_chemical_potential_shifted_by_eV": {"-0.2": 27.3, "-0.1": 22.3, "+0.1": 17.1, "+0.2": 15.2}, "conductivity_over_the_bulk's_if_all_states_had_one_lifetime": 1.01}, "[110]": {"in_quanta_of_2e2_over_h_per_nm_of_width": 19.4, "per_area_of_the_cross_section_per_fOhm_m2": 0.524, "the_bulk's_per_fOhm_m2": 0.557, "over_the_bulk's": 0.941, "quanta_with_the_chemical_potential_shifted_by_eV": {"-0.2": 28.1, "-0.1": 22.8, "+0.1": 17.1, "+0.2": 15.1}, "conductivity_over_the_bulk's_if_all_states_had_one_lifetime": 1.01}}, "density_of_states_at_the_chemical_potential_per_eV_and_atom_of_the_conductor": 0.301, "the_bulk's_density_of_states": 0.349, "work_function_eV": 3.16, "excess_energy_eV_per_atom": 0.085, "excess_energy_per_nominal_surface_J_m2": 1.37}, "PBEsol+SOC": {"lengths_scaled_by": 0.9995, "ballistic_conductance_along": {"[010]": {"in_quanta_of_2e2_over_h_per_nm_of_width": 19.9, "per_area_of_the_cross_section_per_fOhm_m2": 0.545, "the_bulk's_per_fOhm_m2": 0.565, "over_the_bulk's": 0.964, "quanta_with_the_chemical_potential_shifted_by_eV": {"-0.2": 29.0, "-0.1": 24.2, "+0.1": 17.3, "+0.2": 14.7}, "conductivity_over_the_bulk's_if_all_states_had_one_lifetime": 1.09}, "[110]": {"in_quanta_of_2e2_over_h_per_nm_of_width": 19.1, "per_area_of_the_cross_section_per_fOhm_m2": 0.523, "the_bulk's_per_fOhm_m2": 0.554, "over_the_bulk's": 0.943, "quanta_with_the_chemical_potential_shifted_by_eV": {"-0.2": 28.8, "-0.1": 23.6, "+0.1": 16.2, "+0.2": 13.6}, "conductivity_over_the_bulk's_if_all_states_had_one_lifetime": 1.09}}, "density_of_states_at_the_chemical_potential_per_eV_and_atom_of_the_conductor": 0.324, "the_bulk's_density_of_states": 0.395}}, "agreement_on_the_conductance_per_area": {"[010]": {"range_across_methods_as_percent_of_their_mean": 5, "it_is": "within 3% of the bulk's in at least one method"}, "[110]": {"range_across_methods_as_percent_of_their_mean": 4, "it_is": "below the bulk's in every method"}}, "inside_the_film": {"about": "In r²SCAN. The shares of the conductance along [010] weigh each state by its projections on the atoms' spheres, which favour d orbitals.", "layers": 20, "spacings_of_the_top_layers_in_the_bulk_and_here_A": [[1.262, 1.163], [1.513, 1.557], [1.513, 1.488]], "percent_of_the_conductance_by_layer_from_the_top": [["Al", 0.7], ["Os", 10.9], ["Al", 0.3], ["Os", 9.0], ["Al", 1.1], ["Al", 0.7], ["Os", 12.5], ["Al", 0.5], ["Os", 13.2], ["Al", 1.1], ["Al", 1.1], ["Os", 13.2], ["Al", 0.5], ["Os", 12.5], ["Al", 0.7], ["Al", 1.1], ["Os", 9.0], ["Al", 0.3], ["Os", 10.9], ["Al", 0.7]], "surface_states": {"about": "States with over three quarters of their weight within 5 Å of the outermost atoms. We haven't tested which of them are topological.", "percent_of_the_conductance": 27, "percent_of_the_atoms_that_lie_there": 40}}, "structure_in_r²SCAN": {"repeat_A": [[3.1062, 0.0, 0.0], [0.0, 3.1062, 0.0]], "currents'_directions": {"[010]": [1.0, 0.0, 0.0], "[110]": [0.707, -0.707, 0.0]}, "atoms_A": [["Al", 1.553, 1.553, 7.58], ["Os", 0.0, 0.0, 8.743], ["Al", 1.553, 1.553, 10.3], ["Os", 0.0, 0.0, 11.788], ["Al", 1.553, 1.553, 13.055], ["Al", 0.0, 0.0, 14.574], ["Os", 1.553, 1.553, 15.837], ["Al", 0.0, 0.0, 17.352], ["Os", 1.553, 1.553, 18.869], ["Al", 0.0, 0.0, 20.13], ["Al", 1.553, 1.553, 21.67], ["Os", 0.0, 0.0, 22.931], ["Al", 1.553, 1.553, 24.448], ["Os", 0.0, 0.0, 25.963], ["Al", 1.553, 1.553, 27.226], ["Al", 0.0, 0.0, 28.745], ["Os", 1.553, 1.553, 30.012], ["Al", 0.0, 0.0, 31.5], ["Os", 1.553, 1.553, 33.057], ["Al", 0.0, 0.0, 34.22]]}, "run_times": ["r²SCAN relaxation of a bulk crystal, in VASP, 2 runs (5 atoms): 570 to 587 s each on 16 vCPUs (AMD EPYC, Intel Xeon).", "r²SCAN bands of a bulk crystal, in VASP (5 atoms): 2,963 s on 32 vCPUs (AMD EPYC).", "PBEsol relaxation of a bulk crystal, in VASP, 2 runs (5 atoms): 87 to 147 s each on 16 vCPUs (AMD EPYC).", "PBEsol bands of a bulk crystal, in VASP (5 atoms): 611 s on 32 vCPUs (AMD EPYC).", "RPBE relaxation of a bulk crystal, in VASP, 2 runs (5 atoms): 107 to 230 s each on 16 vCPUs (AMD EPYC).", "RPBE bands of a bulk crystal, in VASP (5 atoms): 566 s on 32 vCPUs (AMD EPYC).", "PBEsol bands with spin–orbit coupling of a bulk crystal, in VASP (5 atoms): 3,142 s on 32 vCPUs (Intel Xeon).", "PBEsol relaxation of a film, in VASP, 2 runs (20 atoms): 212 to 1,320 s each on 16 vCPUs (AMD EPYC, Intel Xeon).", "r²SCAN relaxation of a film, in VASP (20 atoms): 604 s on 16 vCPUs (Intel Xeon).", "r²SCAN single point of a film, in VASP, 2 runs (20 atoms): 1,033 to 1,164 s each on 16 vCPUs (AMD EPYC, Intel Xeon).", "r²SCAN bands of a film, in VASP (20 atoms): 5,693 s on 16 vCPUs (AMD EPYC).", "r²SCAN single point of a bulk crystal, in VASP (5 atoms): 436 s on 16 vCPUs (Intel Xeon).", "PBEsol bands of a film, in VASP (20 atoms): 2,012 s on 16 vCPUs (Intel Xeon).", "PBEsol single point of a bulk crystal, in VASP (5 atoms): 243 s on 16 vCPUs (AMD EPYC).", "RPBE bands of a film, in VASP (20 atoms): 1,738 s on 16 vCPUs (Intel Xeon).", "RPBE single point of a bulk crystal, in VASP (5 atoms): 211 s on 16 vCPUs (Intel Xeon).", "PBEsol bands with spin–orbit coupling of a film, in VASP (20 atoms): 2,223 s on 16 vCPUs (Intel Xeon)."]}